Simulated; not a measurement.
{"formula": "Gd2CF2", "space_group": "P-3m1", "property": "dielectric response", "method": {"name": "r²SCAN finite displacements for the vibrations and the Born charges, by forces and Berry phases, and HSE06 perturbation theory for the electronic permittivity, at 0 K, in its magnetic order and averaged over that order's domains", "program": "dft", "known_error": "In our tests of this method on magnetic insulators in which HSE06 gave a value, most of them with a U, the electronic permittivity was typically 5% from the measured one (12 crystals, whose mean errors reached 10%), and the static one typically 7% (15, many measured at room temperature, whose mean errors reached 21%)."}, "notes": ["Perturbation theory here doesn't take r²SCAN with spin, so the electronic permittivity is HSE06's, on the same structure.", "The indices and the reflectance, at normal incidence, hold well below the gap and above the vibrations, and the polarisability is by Clausius and Mossotti's relation. A single permittivity is a mean over directions, and the single index and the reflectance follow from the mean electronic permittivity. The principal indices are listed lowest first, and the birefringence is their spread.", "Tensors have x along a and y in the plane of a and b, and a Born tensor is that of the atom at its site's listed position, with a row for each direction of the field.", "The listed frequencies are harmonic, at Γ and transverse, with each degenerate set given once. Stability away from Γ wasn't calculated.", "The remaining notes are on the crystal's structure and ground state.", "The gap in r²SCAN is typically 20 to 30% too narrow, by our tests.", "r²SCAN can choose the wrong magnetic order, or give one to a crystal that really has none."], "caution": "Some of these results are doubtful; see the notes after them.", "values": {"static_permittivity": 31.3, "electronic_permittivity": 5.92, "ionic_permittivity": 25.4, "refractive_index": 2.43, "principal_refractive_indices": [2.025, 2.614, 2.614], "birefringence": 0.59, "reflectance_below_the_gap": 0.174, "electronic_polarisability_Å3_per_formula_unit": 11.5, "static_permittivity_tensor": [[38.8, 0, 0], [0, 38.8, 0], [0, 0, 16.3]], "electronic_permittivity_tensor": [[6.84, 0, 0], [0, 6.84, 0], [0, 0, 4.1]], "born_charges_e": [{"site": "Gd", "mean": 3.78, "tensor": [[4.14, 0, 0], [0, 4.14, 0], [0, 0, 3.05]]}, {"site": "C", "mean": -3.93, "tensor": [[-4.96, 0, 0], [0, -4.96, 0], [0, 0, -1.87]]}, {"site": "F", "mean": -1.81, "tensor": [[-1.66, 0, 0], [0, -1.66, 0], [0, 0, -2.12]]}], "infrared_active_frequencies_cm-1": [193, 199, 328, 528], "permittivity_that_each_adds": [17.1, 3.96, 4.19, 0.11], "other_optical_frequencies_cm-1": [99, 191, 312, 340], "highest_polar_longitudinal_frequency_cm-1": 562}, "structure": {"cell": {"a": 3.723, "c": 6.435}, "sites": [["Gd", "2d", "1/3", "2/3", 0.2146], ["C", "1a", 0, 0, 0], ["F", "2d", "1/3", "2/3", 0.6128]], "relaxed_in": "r²SCAN", "starting_structure": "a calculated one from the Materials Project"}, "ground_state": {"method": "r²SCAN", "program": "dft", "energy_above_hull_meV_per_atom": 0, "magnetic_order": "antiferromagnetic"}, "notes_on_the_results": {"notes": ["Of the 25.4 that the ions add to the mean permittivity, 17.1 comes from the vibration at 193 cm⁻¹ (kinetic energy 68% F, 18% C and 14% Gd), 4.19 from that at 328 cm⁻¹ (79% C and 21% F) and 3.96 from that at 199 cm⁻¹ (83% F and 13% Gd). The polar vibrations' mean frequency, weighted by what each adds and taken over inverse squares, is 206 cm⁻¹.", "The lowest optical vibration's kinetic energy is 99% Gd, and the highest one's 92% C.", "Where the gap without exact exchange is narrow or closed, as it is here, HSE06's electronic permittivity can be far off.", "The structure's symmetry forbids piezoelectricity.", "For comparison, the crystal was relaxed again and calculated wholly in PBEsol. Its volume there is 2.2% smaller. Its gap on the k-mesh is then 1.05 eV. That gives a mean electronic permittivity of 7.87 and a static one of 36.9, with the lowest vibration at 98 cm⁻¹. That relaxation, and any run in PBEsol with phonons or Berry phases, count in this record's times, but not in its values."]}, "run_times": {"this_property": ["r²SCAN finite-difference Γ-point phonons with their ground state (10 atoms, 168 k-points, spin-polarised): 4.1 min on 16 vCPUs (Intel Xeon).", "r²SCAN single point with Berry-phase polarisation, 11 runs (10 atoms, 360 k-points, spin-polarised): 12 to 42 s each on 16 vCPUs (AMD EPYC), summing to 5.6 min.", "HSE06 single point (10 atoms, 48 k-points, spin-polarised): 27 s on 16 vCPUs (AMD EPYC).", "HSE06 DFPT permittivity and Born charges with their ground state (10 atoms, 48 k-points, further k-points of its own for the field's response, spin-polarised): 4.5 min on 32 vCPUs (AMD EPYC).", "PBEsol single point, 2 runs (10 atoms, spin-polarised): 5 s (54 k-points) and 14 s (224 k-points) on 4 vCPUs (Intel Xeon 6975P-C).", "PBEsol relaxation (10 atoms, 54 k-points, spin-polarised, 7 steps): 6 s on 16 vCPUs (AMD EPYC).", "PBEsol single point with band energies, 2 runs (10 atoms, 224 k-points, spin-polarised): 6 s (bands at 46 k-points) and 8 s (bands at 141 k-points) on 16 vCPUs (AMD EPYC).", "PBEsol single point with band energies (10 atoms, 224 k-points, bands at 9 k-points, spin-polarised): 19 s on 4 vCPUs (Intel Xeon Platinum 8488C).", "PBEsol DFPT Γ-point phonons, permittivity and Born charges with their ground state (10 atoms, 168 k-points, further k-points of its own for the field's response, spin-polarised): 94 s on 16 vCPUs (AMD EPYC).", "Together these used 5.7 vCPU-hours."]}}